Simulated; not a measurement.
{"series": "Permittivity and gap: Ruddlesden–Popper Ca₂MO₄, as a (001) film at +2% biaxial strain", "what_changes": "M", "about": "These values are gathered from the members' own records, and the series may have further members that aren't given here. A pair of members is compared in the methods that have both. The methods disagree on it if two put it in opposite orders, each by more than any stated margin, and it's otherwise too close to tell if one is within that margin. Signs are counted likewise. A percentage is null where the mean size is within the margin. Agreement between methods doesn't show that they're right.", "quantities": [{"quantity": "1000 over the static permittivity normal to the film", "methods_and_checks": [{"for": ["Hf", "Zr"], "about": "DFT in VASP at 0 K, in small ordered cells, from structures that the learned potential PET-MAD proposed. Each functional has its own relaxations. A ferroelectric cell's permittivity is that of one frozen domain. So a dopant or strain that makes it more polar can lower it here, and yet raise it at room temperature, by bringing the Curie point nearer. No such permittivity has a check against measurements. Of the checks against measurements that bear on such cells, r²SCAN+rVV10 passed 2 and missed 1, as the members' records say."}, {"for": ["Ti"], "about": "DFT in VASP at 0 K, in small ordered cells, from structures that the learned potential PET-MAD proposed. Each functional has its own relaxations. A ferroelectric cell's permittivity is that of one frozen domain. So a dopant or strain that makes it more polar can lower it here, and yet raise it at room temperature, by bringing the Curie point nearer. No such permittivity has a check against measurements. Of the checks against measurements that bear on such cells, r²SCAN+rVV10 passed 2 and missed 3, as the members' records say."}], "members": [{"member": "Hf", "r²SCAN+rVV10": 78.1, "PBEsol": 73.7, "LDA": 75.5}, {"member": "Ti", "r²SCAN+rVV10": 56.3, "PBEsol": 54.4, "LDA": 57.6}, {"member": "Zr", "r²SCAN+rVV10": 72.3, "PBEsol": 69.2, "LDA": 71.2}], "agreement": {"margin": 0.7, "all methods": {"on_each_member's_sign": {"agree": 3, "disagree": 0}, "on_each_pair's_order": {"agree": 3, "disagree": 0}}, "PBEsol against r²SCAN+rVV10": {"on_each_member's_sign": {"agree": 3, "disagree": 0}, "on_each_pair's_order": {"agree": 3, "disagree": 0}, "mean_difference": -3.13, "mean_absolute_difference_as_percent_of_the_mean_size": 4.5, "mean_absolute_difference_in_changes_between_members_as_percent_of_their_mean_size": 11.5}, "LDA against r²SCAN+rVV10": {"on_each_member's_sign": {"agree": 3, "disagree": 0}, "on_each_pair's_order": {"agree": 3, "disagree": 0}, "mean_difference": -0.8, "mean_absolute_difference_as_percent_of_the_mean_size": 2.4, "mean_absolute_difference_in_changes_between_members_as_percent_of_their_mean_size": 17.9}}}, {"quantity": "1000 over the mean static permittivity", "methods_and_checks": [{"for": ["Hf", "Zr"], "about": "DFT in VASP at 0 K, in small ordered cells, from structures that the learned potential PET-MAD proposed. Each functional has its own relaxations. A ferroelectric cell's permittivity is that of one frozen domain. So a dopant or strain that makes it more polar can lower it here, and yet raise it at room temperature, by bringing the Curie point nearer. No such permittivity has a check against measurements. Of the checks against measurements that bear on such cells, r²SCAN+rVV10 passed 2 and missed 1, as the members' records say."}, {"for": ["Ti"], "about": "DFT in VASP at 0 K, in small ordered cells, from structures that the learned potential PET-MAD proposed. Each functional has its own relaxations. A ferroelectric cell's permittivity is that of one frozen domain. So a dopant or strain that makes it more polar can lower it here, and yet raise it at room temperature, by bringing the Curie point nearer. No such permittivity has a check against measurements. Of the checks against measurements that bear on such cells, r²SCAN+rVV10 passed 2 and missed 3, as the members' records say."}], "members": [{"member": "Hf", "r²SCAN+rVV10": 51.1, "PBEsol": 46.3, "LDA": 49.8}, {"member": "Ti", "r²SCAN+rVV10": 14.5, "PBEsol": 4.5, "LDA": 14.9}, {"member": "Zr", "r²SCAN+rVV10": 42.3, "PBEsol": 38.6, "LDA": 43.2}], "agreement": {"margin": 0.5, "all methods": {"on_each_member's_sign": {"agree": 3, "disagree": 0}, "on_each_pair's_order": {"agree": 3, "disagree": 0}}, "PBEsol against r²SCAN+rVV10": {"on_each_member's_sign": {"agree": 3, "disagree": 0}, "on_each_pair's_order": {"agree": 3, "disagree": 0}, "mean_difference": -6.17, "mean_absolute_difference_as_percent_of_the_mean_size": 17.1, "mean_absolute_difference_in_changes_between_members_as_percent_of_their_mean_size": 17.2}, "LDA against r²SCAN+rVV10": {"on_each_member's_sign": {"agree": 3, "disagree": 0}, "on_each_pair's_order": {"agree": 3, "disagree": 0}, "mean_difference": 0.0, "mean_absolute_difference_as_percent_of_the_mean_size": 2.4, "mean_absolute_difference_in_changes_between_members_as_percent_of_their_mean_size": 6.0}}}, {"quantity": "the permittivity between fields of ±1 MV/cm normal to the film", "methods_and_checks": [{"for": ["Hf", "Zr"], "about": "DFT in VASP at 0 K, in small ordered cells, from structures that the learned potential PET-MAD proposed. Each functional has its own relaxations. For such cells it has no check against measurements."}, {"for": ["Ti"], "about": "DFT in VASP at 0 K, in small ordered cells, from structures that the learned potential PET-MAD proposed. Each functional has its own relaxations. Of the checks against measurements that bear on such cells, r²SCAN+rVV10 passed none and missed 1, as the members' records say."}], "members": [{"member": "Hf", "r²SCAN+rVV10": 12.8, "PBEsol": 13.6, "LDA": 13.2}, {"member": "Ti", "r²SCAN+rVV10": 17.8, "PBEsol": 18.4, "LDA": 17.3}, {"member": "Zr", "r²SCAN+rVV10": 13.8, "PBEsol": 14.4, "LDA": 14.1}], "agreement": {"margin": 0.5, "all methods": {"on_each_member's_sign": {"agree": 3, "disagree": 0}, "on_each_pair's_order": {"agree": 3, "disagree": 0}}, "PBEsol against r²SCAN+rVV10": {"on_each_member's_sign": {"agree": 3, "disagree": 0}, "on_each_pair's_order": {"agree": 3, "disagree": 0}, "mean_difference": 0.667, "mean_absolute_difference_as_percent_of_the_mean_size": 4.5, "mean_absolute_difference_in_changes_between_members_as_percent_of_their_mean_size": 4.0}, "LDA against r²SCAN+rVV10": {"on_each_member's_sign": {"agree": 3, "disagree": 0}, "on_each_pair's_order": {"agree": 3, "disagree": 0}, "mean_difference": 0.0667, "mean_absolute_difference_as_percent_of_the_mean_size": 2.7, "mean_absolute_difference_in_changes_between_members_as_percent_of_their_mean_size": 18.0}}}, {"quantity": "the gap, in eV", "methods_and_checks": ["DFT in VASP at 0 K, in small ordered cells, from structures that the learned potential PET-MAD proposed. Each functional has its own relaxations, but for the hybrids and any G₀W₀, which are on the r²SCAN+rVV10 structures. Of the checks against measurements that bear on such cells, HSE06 passed 1 and missed none, as the members' records say."], "members": [{"member": "Hf", "r²SCAN+rVV10": 4.73, "PBEsol": 4.16, "LDA": 4.12, "HSE06": 5.88, "dielectric-dependent hybrid": 6.62}, {"member": "Ti", "r²SCAN+rVV10": 2.57, "PBEsol": 2.12, "LDA": 2.09, "HSE06": 3.73, "dielectric-dependent hybrid": 4.0}, {"member": "Zr", "r²SCAN+rVV10": 4.28, "PBEsol": 3.75, "LDA": 3.75, "HSE06": 5.41, "dielectric-dependent hybrid": 6.07}], "agreement": {"margin": 0.02, "all methods": {"on_each_member's_sign": {"agree": 3, "disagree": 0}, "on_each_pair's_order": {"agree": 3, "disagree": 0}}, "PBEsol against r²SCAN+rVV10": {"on_each_member's_sign": {"agree": 3, "disagree": 0}, "on_each_pair's_order": {"agree": 3, "disagree": 0}, "mean_difference": -0.517, "mean_absolute_difference_as_percent_of_the_mean_size": 13.4, "mean_absolute_difference_in_changes_between_members_as_percent_of_their_mean_size": 5.6}, "LDA against r²SCAN+rVV10": {"on_each_member's_sign": {"agree": 3, "disagree": 0}, "on_each_pair's_order": {"agree": 3, "disagree": 0}, "mean_difference": -0.54, "mean_absolute_difference_as_percent_of_the_mean_size": 14.0, "mean_absolute_difference_in_changes_between_members_as_percent_of_their_mean_size": 6.0}, "HSE06 against r²SCAN+rVV10": {"on_each_member's_sign": {"agree": 3, "disagree": 0}, "on_each_pair's_order": {"agree": 3, "disagree": 0}, "mean_difference": 1.15, "mean_absolute_difference_as_percent_of_the_mean_size": 29.7, "mean_absolute_difference_in_changes_between_members_as_percent_of_their_mean_size": 1.4}, "dielectric-dependent hybrid against r²SCAN+rVV10": {"on_each_member's_sign": {"agree": 3, "disagree": 0}, "on_each_pair's_order": {"agree": 3, "disagree": 0}, "mean_difference": 1.7, "mean_absolute_difference_as_percent_of_the_mean_size": 44.1, "mean_absolute_difference_in_changes_between_members_as_percent_of_their_mean_size": 21.3}}}]}